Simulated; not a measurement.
{"formula": "Sr3Au2In7", "space_group": "R-3m", "property": "plasma frequency and Fermi velocity", "method": {"name": "r²SCAN", "program": "The DFT code and BoltzTraP2 26.3.1", "known_error": "In our tests on 28 metals, its plasma frequencies missed the measured ones by 13% in the median and were mostly too high, most of all in the magnets Fe and FeSn, at 1.7 and 2.6 times the measured."}, "notes": ["BoltzTraP2 interpolated the bands from 1513 irreducible k-points. The sums over the Fermi surface are at 300 K, without spin–orbit coupling. The plasma frequency is Drude's, unscreened. All electrons are taken to have one mean free path λ, which isn't calculated. Correlations that make electrons heavier are left out."], "structure": {"cell": {"a": 6.223, "c": 28.682}, "sites": [["Sr", "3a", 0, 0, 0], ["Sr", "6c", 0, 0, 0.1424], ["Au", "6c", 0, 0, 0.3365], ["In", "3b", 0, 0, 0.5], ["In", "18h", 0.1624, 0.8376, 0.2551]], "relaxed_in": "r²SCAN", "starting_structure": "a calculated one from the Alexandria database"}, "values": {"plasma_frequency_eV": 4.9, "rms_fermi_velocity_1e5_m_per_s": 7.48, "resistivity_times_mean_free_path_1e-16_ohm_m2": 16.5, "lowest_plasma_frequency_eV": 4.14, "highest_plasma_frequency_eV": 5.23, "resistivity_times_mean_free_path_along_best_axis_1e-16_ohm_m2": 14.6, "resistivity_times_mean_free_path_along_worst_axis_1e-16_ohm_m2": 22.0}, "ground_state": {"method": "r²SCAN", "program": "dft", "energy_above_hull_meV_per_atom": 92, "magnetic_order": "none"}, "notes_on_the_results": {"notes": ["The plasma frequency is 5.23 eV in the ab plane and 4.14 along c, with a root mean square of 4.90. On their own k-mesh, these sums have 0.44 states per eV and atom at the Fermi level.", "The resistivity times λ is 14.6 × 10⁻¹⁶ Ω m² in the ab plane and 22.0 along c, with a harmonic mean of 16.5."]}, "run_times": {"this_property": ["r²SCAN single point with band energies, 9 runs (12 atoms, 196 k-points): from 5 s (bands at 35 k-points) to 38 s (bands at 1,513 k-points) on 16 vCPUs, summing to 3.4 min.", "BoltzTraP2, band interpolation and Boltzmann transport, 5 runs (12 atoms, 6 bands): from 6 s (35 irreducible k-points) to 23 s (1,513 irreducible k-points) on 4 vCPUs (AMD EPYC), summing to 63 s.", "Together these used 59 vCPU-minutes."]}}